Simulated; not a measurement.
{"film": "amorphous In–Ga–Zn oxide (In:Ga:Zn = 4:2:3)", "defect": "one added H", "series": "Added H atoms in amorphous In–Ga–Zn oxide (In:Ga:Zn = 4:2:3), from site to site", "method": "Plane-wave PAW DFT in our DFT code, at the one k-point (¼, ¼, ¼) and at the film's own fixed lattice. r²SCAN found the structures, with the middle of a smooth cutoff at 330 eV in the searches and then at 540 eV. HSE06, DD-PBE0 and HISS are single points at those structures, at 510 eV. DD-PBE0 has 1/ε∞ = 0.267 of exact exchange, by the film's calculated ε∞, and HISS is a double range-separated hybrid. An even number of electrons was relaxed without spin, and then tested for a lower magnetic state in r²SCAN, but in the hybrids only at saddles with a narrow gap. \"HSE06, relaxed\" is no single point, but has each structure converged again in HSE06. At each charge DFT relaxed starting structures about the site, and for a full shell that stayed there a learned potential proposed more. The lowest form at the site was taken, which needn't be the lowest in the cell. Where hops were searched, it then settled, step by step, into any lower minimum that it reaches with its electrons kept, either over less than 0.2 eV or, if that minimum is no hop away, by a way no higher than its lowest hop. Values are for the settled form unless they say otherwise. H was searched throughout one sphere, of radius 3.5 Å about an O, so its forms lie at different places. At +1 it's a hydroxyl. At −1 it was searched as H⁻ on metal, and separately as a hydroxyl beside two electrons that metals trap within 4.2 Å of the H, and a level takes the lower of those in each method unless it says otherwise. That second search mostly began by drawing two metals together as the O between them made way. It had no learned potential, hops or settling, so how fast its form arises is unknown, and charge 0 wasn't started from it. A hop moves an O or H by over 1.5 Å to another site, or changes what an H is bonded to. It keeps any trapped electrons at every minimum and saddle on its way, and in r²SCAN has a barrier back of at least 0.15 eV. Its barrier is r²SCAN's highest saddle over the start, with no zero-point energy or correction for images. Where it has several, those within 0.1 eV of that one were tested too, and some lower ones, as where its prefactor is large. Its rate adds the waiting time over any of them that lengthens the wait by a quarter or more in some method. An untested one may still be the slowest. A rate is along that one way, and counts no time in any minimum but the start. A hop's end may fall further. A single hop may be undone, so these aren't the activation energies of diffusion. Climbing-image nudged elastic bands (NEBs) ran towards the likeliest neighbouring minima. A saddle was sought at each hump, and any that converged was relaxed down both sides, until saddles, or NEBs with no hump, joined the two ends, or a few rounds had run. The lowest hops found are given, with each sort of end in turn. Rates are from harmonic transition-state theory with quantum modes and no thermal expansion, times Skodje and Truhlar's tunnelling factor for a parabolic barrier. A prefactor is one saddle's rate divided by exp(−barrier/kT), so it includes the zero-point energy, which the barrier leaves out. Every method's rate has r²SCAN's prefactor, in which any other mode within 15 cm⁻¹ of zero counts as 15. The modes are the whole cell's, at the lower cutoff. Structures and charges are r²SCAN's. In, Ga and Zn count as bonded to O within 2.65, 2.35 and 2.5 Å, and to H within 2.45, 2.2 and 2.25. A bond to O is broken or made if it passes that by 0.15 Å on both sides. Coordinates are in Å from the O, the vacant site, the H or the middle of two H.", "film's_making": "The film is modelled by 6 cubic, periodic and stoichiometric cells of 168 atoms, with no surface and no hydrogen of their own. A learned potential cooled each from a melt, at 10 K/ps from 1,900 to 700 K, at no pressure. 2 more of this film's cells were dropped for beginning to crystallise. r²SCAN relaxed the cells to zero pressure, though a cube keeps a shear stress of about 1 GPa, and aged them: it put a vacancy (neutral, and +2) or a proton at each O, or a hydride beside each metal atom, relaxed, undid that and relaxed again, and kept any form that was over 0.04 eV lower with no O–O or metal–metal bond. A wider search can still find lower ones. A sputtered or ALD film isn't made so, and its structure may differ.", "known_errors": "At 34 sites r²SCAN's search was repeated with twice the effort and another seed. Of their 50 lowest barriers, 37 stayed within 0.05 eV. The rest moved by a median of 24%, and three several-fold, mostly as the defect began in another form. At the full cutoff and with opposite finite differences, 12 hops' r²SCAN prefactors moved by 0.08 of a decade (root mean square; 20%), but the harmonic approximation itself wasn't tested. Converged again in cells eight times as large, in r²SCAN at the lower cutoff, 61 barriers moved by 0.10 eV (root mean square; 12% of their mean), and most where the defect rearranges the film widely. Nine more had saddles whose filled level lay over r²SCAN's conduction edge or within 0.3 eV of it, and at least four of those ionised. Even with their electrons kept at the defect, the nine fell by 25% on average (17% in HSE06 at those structures), and two by over 75%. At the same structures, 31 r²SCAN barriers differed in VASP by 0.05 eV (root mean square; 6%). Against the RPA at the same structures, 36 barriers of defects with H were on average 12% lower in r²SCAN, and 7 to 8% in HSE06 and DD-PBE0, while HISS's scattered by 12%. For 24 of bare vacancies, the root mean square difference was 5% in HSE06 and DD-PBE0, 10% in r²SCAN and 14% in HISS. ", "lab_check": "We found no measurement of single hops in a film, or of H⁻'s, so only H⁺'s long-range diffusion was tested. For H⁺ in crystalline In₂O₃, HSE06's diffusivity at 450 °C was 6 times the measured one, within our bar of 30 times, but its activation energy was 44% (0.21 eV) too high, which misses our bar of 25%. In amorphous InGaZnO₄, HSE06's diffusivity (a geometric mean of eight cells) was off from four measured ones by a factor of 12 (from the logarithms' root mean square), within the bar of 30, being about 12 times too low at 100 °C and 19 times too high at 400. Its activation energy was 54% (0.44 eV) over the slope through those four, which misses the bar of 25%, and the other methods' were 46 to 68% over. The search was widened after the first comparison, in which HSE06 had a factor of 14 and 61%. The four are from one study, by way of a later paper's figure, of films rich in H whose ratio we took to be 1:1:1, and don't lie on one line: deuterium's slope up to 200 °C is 0.89 eV, and H's from 300 °C is 1.29. In crystalline ZnO, where we set no bar as measured slopes disagree, HSE06's diffusivity at 300 °C was about 85 times two measured ones, which traps may lower. Models of films' anneals and transistors' drift that were built on like calculations have missed their tests against measurements.", "cell": {"atoms": "In32 Ga16 Zn24 O96", "side_Å": 12.96, "film's_density_g/cm³": 6.04}, "site": "cell 4, site 132, an O that was chosen at random, apart from its cell's others", "charges": [{"charge": "+1", "start": {"hydrogen_is": "a hydroxyl", "hydrogen": [{"nearest_O_Å": 0.973, "next_O_Å": 2.06, "between_those_O_Å": 3.02, "nearest_O's_metals": "Zn at 2.02 Å (5 O), Zn at 2.03 Å (4 O), In at 2.45 Å (6 O)", "Bader_charge_e": 0.55}]}, "search": "17 relaxations at neighbouring places, 31 NEBs and 34 saddles", "hops": [{"hop": "the proton moves to another O", "saddles_on_the_way": 1, "H_moves_Å": [1.18], "film's_change": {"furthest_move": "O by 0.67 Å", "move_over_0.5_Å": "1 O", "bonds_broken": "1 In–O"}, "saddle": {"its_unstable_mode_moves_most": "H", "hydrogen": [{"nearest_O_Å": 1.21, "next_O_Å": 1.24, "between_those_O_Å": 2.4, "nearest_O's_metals": "Zn at 2.09 Å (5 O), In at 2.10 Å (5 O), In at 2.15 Å (6 O)", "Bader_charge_e": 0.59}], "atoms_within_3.5_Å_of_the_moving_H_xyz": "H 0.00 0.00 0.00; O -0.12 0.25 1.18; O 0.00 0.23 -1.22; Zn -0.45 1.86 -0.12; In 1.68 -0.75 1.58; In -2.11 -0.65 -1.37; O 0.94 -2.41 0.54; O -2.48 0.95 0.02; In -2.10 -0.21 1.88; O -2.15 -1.91 0.62; Zn 1.38 0.58 -2.60; In 1.02 -2.41 -1.51; O 1.71 2.53 0.03; O 3.20 -0.35 0.18; O -0.92 -2.18 -2.20", "imaginary_wavenumber_cm⁻¹": 964}, "end": {"hydrogen_is": "a hydroxyl", "hydrogen": [{"nearest_O_Å": 0.991, "next_O_Å": 1.75, "between_those_O_Å": 2.62, "nearest_O's_metals": "In at 2.14 Å (5 O), In at 2.18 Å (6 O), Zn at 2.24 Å (5 O)", "Bader_charge_e": 0.58}]}, "end_over_the_start_eV": {"r²SCAN": 0.44, "HSE06": 0.38, "DD-PBE0": 0.37, "HISS": 0.34, "HSE06, relaxed": 0.38}, "barrier_eV": {"r²SCAN": 0.61, "HSE06": 0.56, "DD-PBE0": 0.56, "HISS": 0.57, "HSE06, relaxed": 0.56}, "barrier's_range_across_methods": {"eV": 0.05, "percent_of_their_mean": 9}, "zero-point_change_eV": -0.11, "rates": {"100 °C": {"prefactor_THz": 150.0, "log10_of_the_rate_per_second": {"r²SCAN": 6.0, "HSE06": 6.7, "DD-PBE0": 6.6, "HISS": 6.4, "HSE06, relaxed": 6.6}, "range_in_decades": 0.7, "H's_rate_over_D's": 3.9}, "250 °C": {"prefactor_THz": 50.0, "log10_of_the_rate_per_second": {"r²SCAN": 7.9, "HSE06": 8.4, "DD-PBE0": 8.3, "HISS": 8.2, "HSE06, relaxed": 8.3}, "range_in_decades": 0.5, "H's_rate_over_D's": 2.8}, "400 °C": {"prefactor_THz": 29.0, "log10_of_the_rate_per_second": {"r²SCAN": 8.9, "HSE06": 9.3, "DD-PBE0": 9.2, "HISS": 9.2, "HSE06, relaxed": 9.3}, "range_in_decades": 0.4, "H's_rate_over_D's": 2.3}}}, {"hop": "the proton moves to another O", "saddles_on_the_way": 1, "at_the_highest": "H turns on its O", "H_moves_Å": [3.29], "film's_change": {"furthest_move": "Zn by 0.55 Å", "move_over_0.5_Å": "1 Zn", "bonds_broken": "1 Zn–O", "bonds_made": "1 In–O and 1 Zn–O"}, "saddle": {"its_unstable_mode_moves_most": "H", "hydrogen": [{"nearest_O_Å": 0.962, "next_O_Å": 2.38, "between_those_O_Å": 3.21, "nearest_O's_metals": "In at 2.08 Å (5 O), In at 2.14 Å (5 O)", "Bader_charge_e": 0.54}], "atoms_within_3.5_Å_of_the_moving_H_xyz": "H 0.00 0.00 0.00; O 0.88 0.19 -0.34; In -1.80 -1.48 0.28; O -2.31 0.50 -0.20; In 1.34 2.01 0.69; O -0.62 -1.32 2.05; In 0.77 0.16 -2.42; O -0.55 -2.30 -1.16; O 2.00 0.68 2.24; O -0.08 2.55 -2.02; O -0.45 3.09 0.96; O -1.17 0.20 -3.12; In -2.36 2.17 1.07; Ga 1.15 -2.94 -1.45", "imaginary_wavenumber_cm⁻¹": 372}, "end": {"hydrogen_is": "a hydroxyl", "hydrogen": [{"nearest_O_Å": 0.971, "next_O_Å": 2.38, "between_those_O_Å": 2.81, "nearest_O's_metals": "In at 2.16 Å (5 O), In at 2.23 Å (5 O), In at 2.42 Å (5 O)", "Bader_charge_e": 0.59}]}, "end_over_the_start_eV": {"r²SCAN": 0.25, "HSE06": 0.32, "DD-PBE0": 0.33, "HISS": 0.4, "HSE06, relaxed": 0.33}, "barrier_eV": {"r²SCAN": 0.82, "HSE06": 0.88, "DD-PBE0": 0.89, "HISS": 0.99, "HSE06, relaxed": 0.89}, "barrier's_range_across_methods": {"eV": 0.18, "percent_of_their_mean": 20}, "zero-point_change_eV": -0.05, "rates": {"100 °C": {"prefactor_THz": 17.0, "log10_of_the_rate_per_second": {"r²SCAN": 2.2, "HSE06": 1.4, "DD-PBE0": 1.2, "HISS": -0.2, "HSE06, relaxed": 1.2}, "range_in_decades": 2.4, "H's_rate_over_D's": 1.4}, "250 °C": {"prefactor_THz": 14.0, "log10_of_the_rate_per_second": {"r²SCAN": 5.3, "HSE06": 4.7, "DD-PBE0": 4.6, "HISS": 3.6, "HSE06, relaxed": 4.6}, "range_in_decades": 1.7, "H's_rate_over_D's": 1.3}, "400 °C": {"prefactor_THz": 13.0, "log10_of_the_rate_per_second": {"r²SCAN": 7.0, "HSE06": 6.5, "DD-PBE0": 6.5, "HISS": 5.7, "HSE06, relaxed": 6.4}, "range_in_decades": 1.3, "H's_rate_over_D's": 1.3}}}, {"hop": "the proton moves to another O", "saddles_on_the_way": 3, "H_moves_Å": [3.73], "film's_change": {"furthest_move": "Zn by 0.72 Å", "move_over_0.5_Å": "1 Zn", "bonds_broken": "1 Zn–O", "bonds_made": "1 Zn–O"}, "saddle": {"its_unstable_mode_moves_most": "H", "hydrogen": [{"nearest_O_Å": 0.975, "next_O_Å": 2.11, "between_those_O_Å": 2.88, "nearest_O's_metals": "In at 2.11 Å (5 O), In at 2.12 Å (5 O), Zn at 2.34 Å (5 O)", "Bader_charge_e": 0.59}], "atoms_within_3.5_Å_of_the_moving_H_xyz": "H 0.00 0.00 0.00; O 0.79 0.13 -0.56; O -0.75 0.87 1.77; Zn 1.22 0.20 1.74; Zn -1.78 -1.07 -0.79; O -1.82 0.88 -1.23; In 0.19 1.61 -1.93; O -1.40 -1.93 1.06; In 2.52 -1.05 -0.90; O 1.10 -1.67 2.19; In -1.88 2.35 0.46; O 0.00 3.18 -0.67; O -1.06 -2.47 -1.90; O 3.16 -0.31 0.97; O 1.69 2.10 1.97; In 0.32 -3.20 0.94; In -1.92 -0.47 2.84", "imaginary_wavenumber_cm⁻¹": 133}, "end": {"hydrogen_is": "a hydroxyl", "hydrogen": [{"nearest_O_Å": 0.987, "next_O_Å": 1.79, "between_those_O_Å": 2.69, "nearest_O's_metals": "In at 2.14 Å (4 O), Zn at 2.17 Å (5 O), In at 2.34 Å (6 O)", "Bader_charge_e": 0.58}]}, "end_over_the_start_eV": {"r²SCAN": 0.34, "HSE06": 0.35, "DD-PBE0": 0.36, "HISS": 0.39, "HSE06, relaxed": 0.35}, "barrier_eV": {"r²SCAN": 1.07, "HSE06": 1.14, "DD-PBE0": 1.15, "HISS": 1.2, "HSE06, relaxed": 1.15}, "barrier's_range_across_methods": {"eV": 0.13, "percent_of_their_mean": 11}, "zero-point_change_eV": -0.04, "other_saddles_that_slow_it": [{"over_r²SCAN's_highest_eV": {"r²SCAN": -0.02, "HSE06": 0.03, "DD-PBE0": 0.05, "HISS": 0.18}, "imaginary_wavenumber_cm⁻¹": 526, "zero-point_change_eV": -0.16, "prefactor_THz": {"100 °C": 1300.0, "250 °C": 390.0, "400 °C": 210.0}}, {"over_r²SCAN's_highest_eV": {"r²SCAN": -0.02, "HSE06": 0.0, "DD-PBE0": 0.01, "HISS": 0.08}, "imaginary_wavenumber_cm⁻¹": 60, "zero-point_change_eV": -0.05, "prefactor_THz": {"100 °C": 41.0, "250 °C": 31.0, "400 °C": 26.0}}], "rates": {"100 °C": {"prefactor_THz": 28.0, "log10_of_the_rate_per_second": {"r²SCAN": -1.1, "HSE06": -2.2, "DD-PBE0": -2.4, "HISS": -3.8, "HSE06, relaxed": -2.3}, "range_in_decades": 2.7, "H's_rate_over_D's": 1.3}, "250 °C": {"prefactor_THz": 24.0, "log10_of_the_rate_per_second": {"r²SCAN": 2.9, "HSE06": 2.1, "DD-PBE0": 2.0, "HISS": 0.9, "HSE06, relaxed": 2.0}, "range_in_decades": 2.0, "H's_rate_over_D's": 1.2}, "400 °C": {"prefactor_THz": 22.0, "log10_of_the_rate_per_second": {"r²SCAN": 5.1, "HSE06": 4.5, "DD-PBE0": 4.4, "HISS": 3.6, "HSE06, relaxed": 4.4}, "range_in_decades": 1.5, "H's_rate_over_D's": 1.2}}, "notes": ["Its rates, and H's over D's (in r²SCAN), count the other saddles given too, while the barrier and the prefactor beside them are those of r²SCAN's highest alone. A height over it is from single points at both saddles, as the search left them, with spin tested only at a narrow gap. Relaxed HSE06 takes HSE06's."]}]}, {"charge": "−1", "start": {"hydrogen_is": "H on metal", "hydrogen": [{"nearest_O_Å": 2.299, "its_metals": "Zn at 1.63 Å (3 O), In at 1.92 Å (5 O), In at 2.40 Å (5 O)", "Bader_charge_e": -0.45}]}, "search": "22 relaxations at neighbouring places, 14 NEBs and 21 saddles", "ionising": "It can give electrons to the conduction band, as it becomes a hydroxyl. In r²SCAN the lowest such way found has its top 0.71 eV over the start. That is only an upper bound, and has no rate, since the band lies well over its true edge at this k-point.", "hops": [{"hop": "H moves among the metals", "saddles_on_the_way": 2, "H_moves_Å": [3.46], "film's_change": {"furthest_move": "O by 1.09 Å", "move_over_0.5_Å": "6 O, 1 Zn and 1 In", "bonds_broken": "2 In–O and 1 Zn–O", "bonds_made": "1 Ga–O and 2 Zn–O"}, "saddle": {"its_unstable_mode_moves_most": "H", "hydrogen": [{"nearest_O_Å": 2.073, "its_metals": "In at 1.72 Å (4 O), Zn at 2.23 Å (5 O), In at 2.25 Å (4 O)", "Bader_charge_e": -0.38}], "atoms_within_3.5_Å_of_the_moving_H_xyz": "H 0.00 0.00 0.00; In -0.49 1.27 1.05; O -0.34 -0.64 -1.94; Zn 0.01 -2.15 -0.59; In 1.52 0.39 -1.61; O 2.09 -1.19 -0.36; O 0.62 -0.15 2.47; O -1.71 2.19 -0.64; Zn 2.23 -0.93 1.64; O -2.49 0.74 1.48; O 2.03 2.11 -0.64; In -2.97 -0.99 0.32; In -1.99 0.84 -2.30; O 0.15 -3.03 1.29", "imaginary_wavenumber_cm⁻¹": 156}, "end": {"hydrogen_is": "H on metal", "hydrogen": [{"nearest_O_Å": 2.317, "its_metals": "In at 1.81 Å (5 O), In at 1.88 Å (4 O)", "Bader_charge_e": -0.43}]}, "end_over_the_start_eV": {"r²SCAN": -0.22, "HSE06": -0.19, "DD-PBE0": -0.19, "HISS": -0.16, "HSE06, relaxed": -0.19}, "barrier_eV": {"r²SCAN": 0.4, "HSE06": 0.39, "DD-PBE0": 0.4, "HISS": 0.51, "HSE06, relaxed": 0.4}, "barrier's_range_across_methods": {"eV": 0.12, "percent_of_their_mean": 29}, "zero-point_change_eV": -0.05, "rates": {"100 °C": {"prefactor_THz": 13.0, "log10_of_the_rate_per_second": {"r²SCAN": 7.7, "HSE06": 7.9, "DD-PBE0": 7.7, "HISS": 6.2, "HSE06, relaxed": 7.8}, "range_in_decades": 1.7, "H's_rate_over_D's": 1.3}, "250 °C": {"prefactor_THz": 11.0, "log10_of_the_rate_per_second": {"r²SCAN": 9.1, "HSE06": 9.3, "DD-PBE0": 9.2, "HISS": 8.1, "HSE06, relaxed": 9.2}, "range_in_decades": 1.2, "H's_rate_over_D's": 1.2}, "400 °C": {"prefactor_THz": 10.0, "log10_of_the_rate_per_second": {"r²SCAN": 10.0, "HSE06": 10.1, "DD-PBE0": 10.0, "HISS": 9.2, "HSE06, relaxed": 10.0}, "range_in_decades": 0.9, "H's_rate_over_D's": 1.2}}}, {"hop": "H moves among the metals", "saddles_on_the_way": 1, "H_moves_Å": [2.69], "film's_change": {"furthest_move": "O by 1.62 Å", "move_over_0.5_Å": "6 O", "bonds_broken": "2 In–O", "bonds_made": "1 In–O, 2 Ga–O and 2 Zn–O"}, "saddle": {"its_unstable_mode_moves_most": "H", "hydrogen": [{"nearest_O_Å": 2.236, "its_metals": "In at 1.73 Å (4 O), In at 1.98 Å (5 O)", "Bader_charge_e": -0.4}], "atoms_within_3.5_Å_of_the_moving_H_xyz": "H 0.00 0.00 0.00; In -1.53 -0.70 -0.39; In 1.01 1.69 0.20; O 1.33 0.41 -1.75; O -0.87 -1.56 1.69; Zn 1.74 -1.44 -1.03; O -0.74 2.09 1.31; O 2.12 0.32 1.53; In 0.98 -1.07 2.56; O -0.26 2.73 -1.25; O -2.01 0.07 -2.26; O -1.12 -2.66 -0.96; O 1.55 -2.53 0.68; In -0.48 1.36 -2.85; Zn -1.41 1.18 2.80", "imaginary_wavenumber_cm⁻¹": 126}, "end": {"hydrogen_is": "H on metal", "hydrogen": [{"nearest_O_Å": 2.175, "its_metals": "In at 1.73 Å (4 O)", "Bader_charge_e": -0.37}]}, "end_over_the_start_eV": {"r²SCAN": 0.38, "HSE06": 0.48, "DD-PBE0": 0.49, "HISS": 0.65, "HSE06, relaxed": 0.47}, "barrier_eV": {"r²SCAN": 0.75, "HSE06": 0.79, "DD-PBE0": 0.81, "HISS": 0.92, "HSE06, relaxed": 0.79}, "barrier's_range_across_methods": {"eV": 0.18, "percent_of_their_mean": 22}, "zero-point_change_eV": -0.03, "rates": {"100 °C": {"prefactor_THz": 8.9, "log10_of_the_rate_per_second": {"r²SCAN": 2.9, "HSE06": 2.3, "DD-PBE0": 2.1, "HISS": 0.5, "HSE06, relaxed": 2.3}, "range_in_decades": 2.4, "H's_rate_over_D's": 1.0}, "250 °C": {"prefactor_THz": 8.2, "log10_of_the_rate_per_second": {"r²SCAN": 5.7, "HSE06": 5.3, "DD-PBE0": 5.1, "HISS": 4.0, "HSE06, relaxed": 5.3}, "range_in_decades": 1.7, "H's_rate_over_D's": 1.0}, "400 °C": {"prefactor_THz": 8.0, "log10_of_the_rate_per_second": {"r²SCAN": 7.3, "HSE06": 7.0, "DD-PBE0": 6.9, "HISS": 6.0, "HSE06, relaxed": 7.0}, "range_in_decades": 1.3, "H's_rate_over_D's": 1.0}}}]}], "note_on_the_runs": "A run of rough relaxations has up to four, with the time of all and the steps of the longest.", "run_times": ["rough r²SCAN relaxations of a search, in our DFT code, 11 runs (169 atoms): 65 to 488 s each on 8 vCPUs (AMD EPYC, Intel Xeon).", "rough r²SCAN bands, with their saddles and descents, in our DFT code, 45 runs (169 atoms): 147 to 2,158 s each on 8 vCPUs (AMD EPYC).", "r²SCAN saddle search and single point, in our DFT code, 6 runs (169 atoms): 262 to 429 s each on 8 vCPUs (AMD EPYC).", "single points in HSE06, DD-PBE0, HISS, with the search for lower states, in our DFT code, 10 runs (169 atoms): 39 to 67 s each on one H200.", "HSE06 saddle search and single point, in our DFT code, 5 runs (169 atoms): 29 to 51 s each on one H200.", "r²SCAN relaxation and single point, in our DFT code, 5 runs (169 atoms): 199 to 243 s each on 8 vCPUs (AMD EPYC).", "HSE06 relaxation and single point, in our DFT code, 5 runs (169 atoms): 23 to 39 s each on one H200.", "the whole cell's rough r²SCAN force constants, by finite differences, in our DFT code, 7 runs (169 atoms): 161 to 211 s each on one H200.", "the whole cell's rough r²SCAN force constants, by finite differences, in our DFT code, 2 runs (169 atoms): 202 to 220 s each on one H100.", "single points in r²SCAN, HSE06, DD-PBE0, HISS, with the search for lower states, in our DFT code, 3 runs (169 atoms): 41 to 50 s each on one H100."]}